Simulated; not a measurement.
{"formula": "BaCu4SeS2", "space_group": "P4/mmm", "property": "spin–orbit splittings at the band edges", "method": {"name": "r²SCAN with spin–orbit coupling", "program": "dft", "known_error": "In our tests on 11 semiconductors with no atom heavier than tellurium, r²SCAN's split-off energies were typically 5% under the measured ones (in Carrier and Wei, arXiv:cond-mat/0403409), while its gaps are usually too narrow, and its spin splittings have had only one test against measurement (Sakano et al., arXiv:1205.3005)."}, "notes": ["The bands, and so the gap, were made self-consistent with spin–orbit coupling, with no atom moved.", "The crystal has an inversion, which with time reversal keeps every level twofold, so no band's spins are split.", "The remaining notes are on the crystal's structure and ground state.", "r²SCAN puts Cu's and Ag's filled d levels too high, so such a compound's gap is typically 0.6 to 1.1 eV too narrow, and can close."], "structure": {"cell": {"a": 3.911, "c": 9.409}, "sites": [["Ba", "1a", 0, 0, 0], ["Cu", "4i", 0, 0.5, 0.3267], ["Se", "1b", 0, 0, 0.5], ["S", "2h", 0.5, 0.5, 0.1897]], "relaxed_in": "r²SCAN", "starting_structure": "a calculated one from the Alexandria database"}, "values": {"r²SCAN_gap_without_the_coupling_eV": 0.18, "r²SCAN_gap_with_the_coupling_eV": 0.16, "valence_top_at": "Γ", "conduction_bottom_at": "Γ", "valence_spin_splitting_meV": 0, "valence_spin_splitting_coefficient_α_eV_Å": 0, "conduction_spin_splitting_meV": 0, "conduction_spin_splitting_coefficient_α_eV_Å": 0}, "ground_state": {"method": "r²SCAN", "program": "dft", "energy_above_hull_meV_per_atom": 61, "magnetic_order": "none"}, "notes_on_the_results": {"notes": ["Without the coupling, neither edge is a threefold level that lies clear of the other bands, so no split-off energy is given."]}, "run_times": {"this_property": ["r²SCAN+SOC single point with band energies (8 atoms, 100 k-points, with a search for the band edges over many further k-points): 9 s on 16 vCPUs (AMD EPYC)."]}}